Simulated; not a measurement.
{"formula": "K2PtCl6", "space_group": "Fm-3m", "property": "point defect", "of": {"defect": "Ba on K's site"}, "method": {"name": "r²SCAN+rVV10 supercell at one k-point, searched from several starting structures in PBEsol, corrected for its size, and set against HSE06's band edges", "program": "VASP 6.6.1, with our DFT code for the band edges and the permittivity, and pydefect 0.10.1 for the correction"}, "notes": ["Charges from +1 to −1 were calculated, in a supercell of 54 atoms whose images lie 11.8 Å apart. There, at one mean-value k-point, away from Γ, VASP relaxed nine defect structures with PBEsol, and then, with r²SCAN+rVV10, the best at each charge that the defect held. A relaxation stops, often at its first step in the second functional, once it is predicted to gain under 4 meV more in the first or 8 meV in the second, and that gain is counted. One that runs out of steps may have up to 50 meV left. The size correction (after Kumagai and Oba) uses a static permittivity of 6.7.", "Only the nearest neighbours are listed, so longer bonds may be left out. In such a compound of Pt, HSE06's gap may be too wide as well as too narrow, and the levels' depths err with it. The edges' error also passes into the formation energies of charged states, and of those with a shallow or localised carrier.", "The remaining notes are on the crystal's structure and ground state.", "In our tests on compounds of Rh, Ir, Pd, Pt or Au with oxygen or a halogen, the gap in r²SCAN+rVV10 was typically 30 to 50% narrower than HSE06's, which may itself be too wide.", "With spin–orbit coupling a gap in r²SCAN+rVV10 is usually too narrow, so it needn't be nearer the real one than the gap without."], "caution": "Some of these results are doubtful; see the notes after them.", "values": {"host_band_gap_eV": 3.07, "stable_charges": [1, 0], "further_charges_may_be_stable": true, "transition_levels": [{"charges": "+1/0", "above_valence_band_eV": 2.15, "below_conduction_band_eV": 0.91, "kind": "electron localised at the defect"}], "formation_energy_with_fermi_level_at_valence_band_top_eV": {"+1": -1.81, "0": 0.34}, "formation_energy_with_fermi_level_in_mid_gap_eV": -0.28, "growth_for_these_energies": {"chemical_potentials_from_elements_at_0_K_eV": {"Ba": -6.83, "K": -3.44}, "in_equilibrium_with": ["elemental Pt", "solid KCl from the Materials Project", "solid BaCl₂ from the Materials Project"]}, "unpaired_electrons": {"+1": 0, "0": 1}, "capture_of_a_carrier": {"charge_before": 0, "captures": "hole", "zero_phonon_line_eV": 2.15, "relaxation_energy_eV": 0.94, "mean_phonon_energy_meV": 27, "huang_rhys_factor": 35.1, "classical_barrier_to_nonradiative_capture_eV": 0.4, "emission_peak_if_radiative_eV": 1.22, "emission_width_at_300_K_eV": 0.54}}, "structure": {"cell": {"a": 9.661}, "sites": [["K", "8c", 0.25, 0.25, 0.25], ["Pt", "4a", 0, 0, 0], ["Cl", "24e", 0.2407, 0, 0]], "relaxed_in": "r²SCAN+rVV10", "starting_structure": "a measured one from the Crystallography Open Database"}, "ground_state": {"method": "r²SCAN+rVV10", "program": "our DFT code", "energy_above_hull_meV_per_atom": 0, "magnetic_order": "none"}, "notes_on_the_results": {"notes": ["Aligned by the mean electrostatic potential, HSE06's valence-band top lies 0.73 eV below r²SCAN+rVV10's, and its conduction-band bottom 0.40 eV above r²SCAN+rVV10's, whose gap is 1.93 eV with the supercell's settings. These values leave out spin–orbit coupling, which narrows the ground state's gap by 0.13 eV. Unless it is said below, a deep level stays put while those edges move, so its depth changes by that edge's shift.", "At the level (+1/0) the electron is localised on a single Pt (one with 6 Cl neighbours). Its energy is taken from the orbital that it fills, in the distorted cell with that orbital empty, since r²SCAN would spread it out, and moves with the conduction-band bottom from r²SCAN to HSE06. It isn't known whether the defect can turn negative, since no starting structure put a second electron into the first one's distortion.", "At a charge of +1, it has 12 Cl at 3.34 to 3.38 Å, where K had 12 Cl at 3.42 Å. At a charge of 0 the defect has the localised electron. 49% of its orbital is on one Pt, with 35% in all on two Cl nearby. The Pt's 6 bonds to Cl, of 2.33 Å, lengthen by between 0.00 and 0.23 Å.", "By these energies the crystal can't form from Cl₂ at 1000 K and 1 bar (−1.20 eV for Cl), so the growth that needs the least of that gas is taken, whether or not it is the best.", "At a charge of 0 the defect can capture a hole from the valence-band top, which frees 2.15 eV. The atoms then move, by 3.5 amu^½ Å in mass-weighted distance, and give 0.94 eV to phonons, so the emission peaks at 1.22 eV. Of that relaxation, 0.27 eV is the correction for the cell's size, mostly for the ions' polarisation beyond it. The motion and its forces are only those within the cell. By the forces that set off that motion, the phonons' mean energy is 27 meV, and so the Huang–Rhys factor is 35. That makes the band 0.37 eV wide at half its height in the cold, and 0.54 eV at 300 K. The two states' parabolas cross 0.40 eV up, which is the classical barrier to capture without light. Any error in HSE06's gap passes into these energies. Stiff modes rule the phonons' mean energy, so the Huang–Rhys factor is a lower bound. The hole is taken from its band's edge, though by this method it first traps itself in this crystal, by perhaps 0.23 eV, which would lower the zero-phonon line by as much. In our tests in GaN, this method's emission peaks were 0.15 to 0.9 eV too low.", "At a charge of −1 the extra electrons spread widely from each of the search's usual starting structures that settled in PBEsol, whose conduction band lies too low. So three distorted starting structures were relaxed again at a k-point where that band lies 0.13 eV higher. None gave a settled structure with those electrons localised in the gap. A DX centre isn't ruled out.", "By this method an electron also traps itself in the perfect crystal, by 0.26 eV, so no more than the rest of its depth binds it to the defect.", "With the Fermi level less than 1.81 eV above the valence-band top its energy is below zero, so it would form until it had pushed the Fermi level back.", "The remaining notes are on the crystal's structure and ground state.", "An estimate puts this formula's other structure higher. It rests on a stored DFT result in our DFT code's r²SCAN, shifted by a fit to the scale of our DFT code's r²SCAN+rVV10. Only the shift depends on a structure that a learned potential relaxed."], "on_the_method": {"known_error": "Twenty donors' levels were 0.15 eV from measured ones on average, but the seven deeper than 0.1 eV were 0.4 off and the worst 1.4; formation energies were 0.5 eV off for Schottky and Frenkel pairs, nearly all in halides, and a like calculation of neutral oxygen vacancies was 0.8 eV off."}}, "run_times": {"this_property": ["Our DFT code, r²SCAN single point, 2 runs (9 atoms): 4 s (4×4×4 k-mesh) and 6 s (6×6×6 k-mesh) on 4 vCPUs (AMD EPYC).", "Our DFT code, r²SCAN single point with band energies, 2 runs (9 atoms, 4×4×4 k-mesh): 5 s (bands at 20 k-points) and 6 s (bands at 3 k-points) on 4 vCPUs (AMD EPYC).", "Our DFT code, HSE06 single point (9 atoms, 4×4×4 k-mesh): 14 s on 16 vCPUs (Intel Xeon).", "Our DFT code, r²SCAN single point with band energies (9 atoms, 5×5×5 k-mesh, bands at 4 k-points): 5 s on 4 vCPUs (Intel Xeon).", "Our DFT code, r²SCAN DFPT Γ-point phonons, permittivity and Born charges with their ground state (9 atoms, 4×4×4 k-mesh, further k-points of its own for the field's response): 19 s on 16 vCPUs (Intel Xeon).", "pydefect, finite-size charge corrections, 12 runs: 2 to 4 s each on 4 vCPUs, summing to 30 s.", "Its runs, timed or not, include those on the perfect crystal, and any on an element, but not those behind its hull of competing phases."]}}